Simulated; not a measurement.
{"formula": "Pb2CrO4(TeO3)", "space_group": "P2_1/c", "property": "refractive index and optical absorption", "method": {"name": "r²SCAN by independent particles, moved to HSE06's gap, without excitons, local fields, phonons or spin–orbit coupling", "program": "dft", "known_error": "In our tests on 54 crystals with direct gaps over 1.2 eV, it missed the refractive index measured below the gap by 3% on average, while Abbe numbers were about a quarter too high, and absorption near the edge was often only half the measured."}, "notes": ["If p, d or f levels of Pb and Te form a band edge, spin–orbit coupling mixes them, which can brighten a weak or forbidden transition, though not one that parity forbids, and can shrink the spread between polarisations.", "The chromate ion also absorbs light below this gap, by an excitation within the ion, so the gap is no edge of absorption. The onsets and the Abbe number are then too high, and the index too low.", "The onsets share the error of HSE06's gap. We have no test on chromates, and in our tests on 35 oxides of other early transition metals with wide gaps, HSE06 lay 1.0 eV above the measured edge of absorption on average.", "The remaining notes are on the crystal's structure and ground state.", "The gap in r²SCAN is typically 20 to 30% too narrow, by our tests."], "caution": "The crystal's structure or ground state is in some doubt; see the notes after the results.", "values": {"refractive_index_at_long_wavelengths": 2.2, "electronic_permittivity": 4.84, "refractive_index_at_589_nm": 2.3, "refractive_index_at_589_nm_by_polarisation": {"nearly perpendicular to the bc plane": 2.28, "along b": 2.31, "at 9° from c": 2.33}, "birefringence_at_long_wavelengths": 0.048, "birefringence_at_589_nm": 0.044, "abbe_number": 14, "onset_of_direct_absorption_at_1_per_μm_eV": 3.32, "onset_above_band_gap_eV": 0.09, "onset_of_direct_absorption_at_10_per_μm_eV": 3.66, "direct_absorption_at_589_nm_per_μm": 0, "efficiency_of_an_ideal_solar_cell_0.5_μm_thick_by_direct_absorption_percent": 2.1}, "structure": {"cell": {"a": 7.621, "b": 10.645, "c": 9.62, "beta": 112.6}, "sites": [["Pb", "4e", 0.1421, 0.1548, 0.4949], ["Pb", "4e", 0.2101, 0.5419, 0.4346], ["Cr", "4e", 0.4774, 0.6216, 0.2024], ["Te", "4e", 0.2025, 0.638, 0.8077], ["O", "4e", 0.0426, 0.5426, 0.8761], ["O", "4e", 0.0619, 0.7113, 0.2848], ["O", "4e", 0.0619, 0.5858, 0.6059], ["O", "4e", 0.3221, 0.7215, 0.0886], ["O", "4e", 0.3419, 0.1016, 0.3491], ["O", "4e", 0.4505, 0.1735, 0.1247], ["O", "4e", 0.3768, 0.016, 0.6964]], "relaxed_in": "r²SCAN", "starting_structure": "a calculated one from the Materials Cloud three-dimensional crystals database, as copied in the data set Massive Atomic Diversity"}, "ground_state": {"method": "r²SCAN", "program": "dft", "energy_above_hull_meV_per_atom": 0, "magnetic_order": "none"}, "notes_on_the_results": {"notes": ["Every transition is moved up by 0.84 eV, which makes the least direct gap 3.26 eV, as in HSE06. The band gap in HSE06 is 3.23 eV, and without phonons nothing is absorbed between the two.", "The transition across r²SCAN's least direct gap, at Γ, is weak: its Kane energy 2|p|²/m is 0.03 eV, as a mean over polarisations. That is summed over the 2 transitions within about 0.03 eV of the lowest. The first transition at that point whose mean Kane energy is 1 eV or more lies 1.37 eV higher.", "Some polarisation reaches 1 per μm at 3.30 eV, and at 3.39 eV all of them do, a spread of 0.09 eV. The first polarisation lies at 4° from a and the last nearly perpendicular to the ab plane, 83° apart.", "Up to 10 eV, the mean ε₂, smoothed by 0.1 eV, has peaks of 3.7 at 4.5 eV and 7.1 at 7.3 eV.", "The remaining notes are on the crystal's structure and ground state.", "The crystal's relaxation moved far from the starting structure."]}, "run_times": {"this_property": ["HSE06 single point with band energies (44 atoms, 20 k-points, bands at 7 k-points): 55 s on 32 vCPUs (AMD EPYC).", "r²SCAN single point with independent-particle optics (44 atoms, 24 k-points, 366 bands, k·p interpolation between the k-points): 71 s on 16 vCPUs (AMD EPYC).", "r²SCAN single point with independent-particle optics (44 atoms, 24 k-points, 1 k-point for the optics, 85 empty bands): 45 s on 16 vCPUs (AMD EPYC).", "Together these used 60 vCPU-minutes."]}}